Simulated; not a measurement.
{"formula": "AlN", "space_group": "P4_2/mnm", "property": "point defect", "of": {"defect": "C on N's site"}, "method": {"name": "HSE06 supercell at one k-point, with the atoms held where r²SCAN left them after a search in PBEsol, and corrected for its size", "program": "VASP 6.6.1, with our DFT code for the band gap and the permittivities, and pydefect 0.10.1 for the correction"}, "notes": ["Charges from +3 to −1 were calculated, in a supercell of 64 atoms whose images lie 9.7 Å apart. There, at one mean-value k-point, away from Γ, VASP relaxed 18 defect structures with PBEsol, and then, with r²SCAN, the best at each charge that the defect held. A relaxation stops, often at its first step in the second functional, once it is predicted to gain under 4 meV more in the first or 8 meV in the second, and that gain is counted. One that runs out of steps may have up to 50 meV left. The size correction (after Kumagai and Oba) uses a static permittivity of 6.9 to 8.3 by axis.", "Each charge's spin was chosen at a k-point that splits degenerate levels, and in PBEsol unless another came close there, so a higher one may be the true one. Only the nearest neighbours are listed, so longer bonds may be left out.", "The remaining notes are on the crystal's structure and ground state.", "The gap in r²SCAN is typically 20 to 30% too narrow, by our tests."], "caution": "Some of these results are doubtful; see the notes after them.", "values": {"host_band_gap_eV": 5.2, "stable_charges": [1, 0, -1], "transition_levels": [{"charges": "+1/0", "above_valence_band_eV": 0.69, "below_conduction_band_eV": 4.52}, {"charges": "0/-1", "above_valence_band_eV": 1.84, "below_conduction_band_eV": 3.37}]}, "structure": {"cell": {"a": 5.286, "c": 3.1}, "sites": [["Al", "4f", 0.1768, 0.1768, 0], ["N", "4g", 0.1848, 0.8152, 0]], "relaxed_in": "r²SCAN", "starting_structure": "a calculated one from the Open Quantum Materials Database"}, "ground_state": {"method": "r²SCAN", "program": "our DFT code", "energy_above_hull_meV_per_atom": 33, "magnetic_order": "none"}, "notes_on_the_results": {"notes": ["VASP then ran HSE06 on four of the defect's structures and on the perfect cell, with the atoms held. Those are the states that were stable in r²SCAN or might become so, and the hybrid hasn't tested any other charge. The valence-band top is the perfect cell's highest level, moved by r²SCAN's step from its k-point to the true top, and the gap of 5.2 eV is HSE06's by our DFT code.", "As the Fermi level rises through the gap, the defect's charge goes from +1 to 0, then −1. (+1/0) lies 0.69 eV above the valence-band top and 4.52 eV below the conduction-band bottom. (0/−1) lies 1.84 eV above the valence-band top and 3.37 eV below the conduction-band bottom.", "Counting from the valence-band top, the study from r²SCAN's energies, in the same gap, has (+1/0) at 0.86 eV; (0/−1) at 2.02 eV.", "At a charge of −1, it has 4 Al at 1.87 to 1.92 Å, where N had 4 Al at 1.86 to 1.91 Å. At a charge of 0, with one unpaired electron and 57% of the atoms' spin on one C, it has 4 Al at 1.91 to 2.01 Å, where N had 4 Al at 1.86 to 1.91 Å. At a charge of +1, with two unpaired electrons and 57% of the atoms' spin on one C, it has 4 Al at 1.96 to 2.11 Å, where N had 4 Al at 1.86 to 1.91 Å.", "HSE06 often makes so wide a gap too narrow, by a few tenths of an eV or, in the widest, by over 2 eV, so levels may lie further from one edge or both than is given, and one just inside the true gap may be missed.", "The remaining notes are on the crystal's structure and ground state.", "The crystal lies 33 meV per atom above another structure of this formula, a measured one (COD 9008860) in space group P6_3mc."], "on_the_method": {"known_error": "Only two deep acceptors' levels were checked, which were 0.06 and 0.13 eV deeper than measured."}}, "run_times": {"this_property": ["Our DFT code, r²SCAN single point (8 atoms, 90 k-points): 4 s on 4 vCPUs (AMD EPYC).", "Our DFT code, HSE06 single point with band energies (8 atoms, 54 k-points, bands at 1 k-point): 7 s on 16 vCPUs (AMD EPYC).", "Our DFT code, r²SCAN single point with band energies (8 atoms, 250 k-points, bands at 4 k-points): 5 s on 4 vCPUs (AMD EPYC).", "Our DFT code, r²SCAN DFPT Γ-point phonons, permittivity and Born charges with their ground state (8 atoms, 90 k-points, further k-points of its own for the field's response): 16 s on 4 vCPUs (AMD EPYC).", "pydefect, finite-size charge corrections, 23 runs: 1 to 3 s each on 4 vCPUs (AMD EPYC), summing to 54 s.", "Its runs, timed or not, include those on the perfect crystal, and the semilocal search for the defect's structures."]}}